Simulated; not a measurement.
{"series": "Core levels of the products of the adsorption of the hydrides of C, N, O and F on bare amorphous Al₂O₃", "what_changes": "the element", "about": "These values are gathered from the members' own records, and the series may have further members that aren't given here. A pair of members is compared in the methods that have both. The methods disagree on it if two put it in opposite orders, each by more than any stated margin, and it's otherwise too close to tell if one is within that margin. Signs are counted likewise. A percentage is null where the mean size is within the margin. Agreement between methods doesn't show that they're right.", "quantities": [{"quantity": "shift of the named atom's line from the free molecule's, in eV", "methods_and_checks": ["Plane-wave PAW DFT in VASP 6.6.1, as the difference of total energies with and without a core hole, corrected on a surface for the hole's periodic images. Each functional takes the same structure, which r²SCAN+rVV10 in our DFT code relaxed, mostly from a learned potential's proposal. Each element's binding energies are tied to one measured line, so the functionals' agreement on their size shows little, and it's their changes between members that test them. The runs have a frozen core, and on our test molecules r²SCAN's 2p shifts of Al, Si, P and S were on average 6 to 7% larger than all-electron PySCF's, by up to 0.6 eV, and some metals' were off by as large a share or more. A small shift whose initial- and final-state parts nearly cancel can be off by a larger one. A member with unlike atoms of an element gives the sort that its note names. Unless the quantity names an element, that atom can be of another element from one member to the next, as the one that binds comes first. Outside metals each face has its own zero, its vacuum level, so a change of binding energy between faces includes that of their potentials, and spectra wouldn't show it as it stands. Members can differ in their site and coverage, and their own records have the known errors."], "members": [{"member": "H2O", "note": "1s of O in OH, bonded to H, and to Al of the surface; counted from free H2O's O bonded to 2 H", "r²SCAN": -2.01, "HSE06": -2.06, "PBEsol": -1.97}, {"member": "HF", "note": "1s of F, bonded to Al of the surface; counted from free HF's F bonded to H; its sort is unchecked against measurements", "r²SCAN": -3.04, "HSE06": -3.12, "PBEsol": -3.03}], "agreement": {"margin": 0.1, "all methods": {"on_each_member's_sign": {"agree": 2, "disagree": 0}, "on_each_pair's_order": {"agree": 1, "disagree": 0}}, "HSE06 against r²SCAN": {"on_each_member's_sign": {"agree": 2, "disagree": 0}, "on_each_pair's_order": {"agree": 1, "disagree": 0}, "mean_difference": -0.065, "mean_absolute_difference_as_percent_of_the_mean_size": 2.6, "mean_absolute_difference_in_changes_between_members_as_percent_of_their_mean_size": 2.9}, "PBEsol against r²SCAN": {"on_each_member's_sign": {"agree": 2, "disagree": 0}, "on_each_pair's_order": {"agree": 1, "disagree": 0}, "mean_difference": 0.025, "mean_absolute_difference_as_percent_of_the_mean_size": 1.0, "mean_absolute_difference_in_changes_between_members_as_percent_of_their_mean_size": 2.9}}}, {"quantity": "shift from the substrate's own line, of a surface atom that the species has changed, in eV", "methods_and_checks": ["Plane-wave PAW DFT in VASP 6.6.1, as the difference of total energies with and without a core hole, corrected on a surface for the hole's periodic images. Each functional takes the same structure, which r²SCAN+rVV10 in our DFT code relaxed, mostly from a learned potential's proposal. Each element's binding energies are tied to one measured line, so the functionals' agreement on their size shows little, and it's their changes between members that test them. The runs have a frozen core, and on our test molecules r²SCAN's 2p shifts of Al, Si, P and S were on average 6 to 7% larger than all-electron PySCF's, by up to 0.6 eV, and some metals' were off by as large a share or more. A small shift whose initial- and final-state parts nearly cancel can be off by a larger one. A member with unlike atoms of an element gives the sort that its note names. Unless the quantity names an element, that atom can be of another element from one member to the next, as the one that binds comes first. Outside metals each face has its own zero, its vacuum level, so a change of binding energy between faces includes that of their potentials, and spectra wouldn't show it as it stands. Members can differ in their site and coverage, and their own records have the known errors."], "members": [{"member": "H2O", "note": "2p3/2 of surface Al bonded to 3 O, and to O of the species", "r²SCAN": 0.16, "HSE06": 0.16, "PBEsol": 0.22}, {"member": "HF", "note": "2p3/2 of surface Al bonded to 3 O, and to F of the species; its sort is unchecked against measurements", "r²SCAN": 0.44, "HSE06": 0.46, "PBEsol": 0.49}], "agreement": {"margin": 0.1, "all methods": {"on_each_member's_sign": {"agree": 2, "disagree": 0}, "on_each_pair's_order": {"agree": 1, "disagree": 0}}, "HSE06 against r²SCAN": {"on_each_member's_sign": {"agree": 2, "disagree": 0}, "on_each_pair's_order": {"agree": 1, "disagree": 0}, "mean_difference": 0.01, "mean_absolute_difference_as_percent_of_the_mean_size": 3.3, "mean_absolute_difference_in_changes_between_members_as_percent_of_their_mean_size": 7.1}, "PBEsol against r²SCAN": {"on_each_member's_sign": {"agree": 2, "disagree": 0}, "on_each_pair's_order": {"agree": 1, "disagree": 0}, "mean_difference": 0.055, "mean_absolute_difference_as_percent_of_the_mean_size": 18.3, "mean_absolute_difference_in_changes_between_members_as_percent_of_their_mean_size": 3.6}}}]}